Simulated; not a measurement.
{"step": "Ru(CH3C(O)CHC(CH2)O)* → Ru* + CH3C(O)CHC(CH2)O*", "face": "RuAl(110)", "about": "Part of a network of reactions for the thermal atomic layer deposition of RuAl on itself. The slab was cut from the crystal at rev-vdW-DF2's lattice (a = 2.993 Å), and is 6.3 Å thick, with its lowest 50% of atoms held and Al and Ru outermost. In rev-vdW-DF2 its surface energy is 42% above that of the lowest face that was tried, (100), at chemical potentials midway between those of the film's equilibria with its two neighbouring solids. In rev-vdW-DF2's tests of this slab with Cl, CO and an adatom, a finer k-mesh than the energies' moved an energy of adsorption by up to 0.007 eV (0.4%), a wider cell (where the site was the same) by 0.01 eV (0.6%), and more held layers by 0.05 eV (2.7%), where the percentages are of those energies' mean size. The clean slab has no moment in rev-vdW-DF2, but r²SCAN+rVV10 has a magnetic state that is 1 meV an atom lower, which isn't used.", "method": "Plane-wave PAW DFT in our DFT code. rev-vdW-DF2 made the structures and vibrations, from starts that learned potentials proposed, and r²SCAN+rVV10, optB88-vdW and RPBE are single points on those structures. optB88-vdW is close kin to rev-vdW-DF2, so their agreement shows little, and RPBE has no dispersion, so it binds large fragments too weakly. A star marks what is adsorbed. Each fragment is alone in its cell on a clean face, where a film that grows is crowded and rough. Energies are electronic, with no zero-point energy unless they say so. The slab is Al32Ru32, with its lowest 32 atoms held, in a cell of 1.01 nm² by 25 Å, with a dipole correction. Its k-mesh is 2×2 shifted for structures and 3×3 for energies, which are extrapolated from a Gaussian smearing of 0.2 eV. Each energy had a search for lower electronic states. rev-vdW-DF2's also tested for a magnet, and the other methods have spin only where it found one. Wavenumbers are with the slab held still, so by the reduced mass the stretch of a bond to one of its atoms is too low, by up to about half where that atom is much the lighter. Reactants and products are each at their lowest found, and apart, from runs that aren't among those timed here. Atoms count as bonded within 1.22 times the sum of their covalent radii plus 0.1 Å, and hollows of different stacking aren't told apart.", "search": "The learned potential PET-MAD began 32 scans, and refined the lowest, which it also tried at 24 other places. Another learned potential climbed from 32 copies of the lowest tops. DFT tried 3 of the lowest paths, and a lower one may exist. Moves between sites and conformers are taken to be faster than the step. One calculator jumped between all these structures, which is the likely cause of any warning on its trajectory's energy.", "known_errors": ["Against 15 barriers of small molecules on Ru, Rh, Ir and NiAl, derived from measurements (three are those of functionals that match molecular beams, one of them RPBE), the mean absolute error was 0.41 eV (46% of the mean size) in rev-vdW-DF2, 0.50 (55%) in r²SCAN+rVV10, 0.35 (39%) in optB88-vdW and 0.16 (18%) in RPBE. On average rev-vdW-DF2 put the 7 from the gas 0.56 eV (77%) too low, the 5 splittings on the surface 0.29 eV (31%) too low and the 3 recombinations 0.28 eV (22%) too high. In rev-vdW-DF2, 29 differences between them of over 0.2 eV (0.87 on average) were 58% off, and 86% had the right sign. So rev-vdW-DF2 missed our pass mark (0.2 eV and 25%, with differences under 50% off and 85% right in sign). RPBE met it. Trends between faces are barely tested. No measured case had a halogen, a precursor or a large ligand, or was on Mo or a silicide.", "In all 26 whole reactions that were checked against tabulated enthalpies (of metal halides, carbonyls and RuO₄), all four methods put the way from the gaseous precursor to the film too far uphill, by a mean 1.6 to 1.9 eV a molecule (47% to 57% of the mean size). Their spread doesn't show this error, and how it's shared among the steps is unknown.", "A random 162 steps were searched again on PET-MAD alone, about three times as hard and from another seed. In rev-vdW-DF2 its top was over 0.1 eV lower (about 14% of a typical barrier) in 24, and that much higher in 11. Only 10 of the lower ones were converged saddles that lead to the products, and those were at most 0.5 eV lower.", "As a test of the program alone, VASP made r²SCAN+rVV10 single points on the same structures for 1099 steps of smaller fragments without spin. Its barriers differed from our DFT code's by a mean 0.004 eV (0.6% of their mean size), and by at most 0.03."], "outcome": "The top is a saddle that was converged on DFT's forces, with a negative curvature along its mode. DFT relaxations from its two sides gave the structures before and after it. Those could stop at 0.05 eV/Å, so either may be a shelf and no true minimum.", "top_above_the_reactants_eV": {"rev-vdW-DF2": 0.7, "r²SCAN+rVV10": 0.7, "optB88-vdW": 0.61, "RPBE": 0.79, "range": "0.18 eV, 26% of their mean size (0.09 eV without RPBE)"}, "reaction_energy_eV": {"rev-vdW-DF2": 0.28, "r²SCAN+rVV10": 0.34, "optB88-vdW": 0.21, "RPBE": 0.36, "range": "0.15 eV, 50% of their mean size (0.13 eV without RPBE)", "signs": "agree"}, "rates": {"about": "By transition-state theory, at kT/h over the highest in free energy of the top and the two sides, with no tunnelling, diffusion or count of equivalent paths. Where two fragments meet, a constant is per site, and is to be multiplied by both coverages. The adsorbate's atoms vibrate harmonically on a rigid slab, with imaginary modes and those under 50 cm⁻¹ raised to that, which understates the entropy of what is loosely bound.", "°C": [200, 300, 400], "forward": {"rev-vdW-DF2_zero_point_change_to_the_top_eV": 0.0, "rev-vdW-DF2_prefactor_over_the_top_at_300_°C_per_s": "1.1e+13", "log10_rate_constant_per_s": {"rev-vdW-DF2": [5.6, 6.9, 7.9], "r²SCAN+rVV10": [5.5, 6.9, 7.8], "optB88-vdW": [6.5, 7.7, 8.5], "RPBE": [4.6, 6.1, 7.2], "range": [1.9, 1.6, 1.3], "range_without_RPBE": [1.0, 0.8, 0.7]}}, "backward": {"rev-vdW-DF2_zero_point_change_to_the_top_eV": -0.02, "rev-vdW-DF2_prefactor_over_the_top_at_300_°C_per_s": "6.6e+12", "log10_rate_constant_per_s": {"rev-vdW-DF2": [8.6, 9.3, 9.9], "r²SCAN+rVV10": [9.1, 9.8, 10.2], "optB88-vdW": [8.7, 9.5, 10.0], "RPBE": [8.5, 9.2, 9.8], "range": [0.6, 0.6, 0.4], "range_without_RPBE": [0.5, 0.5, 0.3]}}}, "in_rev-vdW-DF2": {"apart": {"Ru(CH3C(O)CHC(CH2)O)*": "Ru to 1 Al and 2 Ru; C to 2 Ru; C to 1 Ru (×3); O to 1 Al and 1 Ru", "Ru*": "Ru to 2 Al and 2 Ru", "CH3C(O)CHC(CH2)O*": "C to 1 Al and 1 Ru; C to 1 Ru (×3); O to 1 Al; O to 2 Al and 1 Ru"}, "along_the_path": {"before": {"eV_against_the_top_on_the_structures_mesh": -0.52, "parting_Ru1–O6_Å": 1.94, "bonded": "Ru to 2 Al and 2 Ru; C to 1 Ru (×4); O to 1 Al and 1 Ru"}, "top": {"eV_against_the_top_on_the_structures_mesh": 0.0, "parting_Ru1–O6_Å": 2.33, "bonded": "Ru to 2 Al and 2 Ru; C to 1 Ru (×3); C to 1 Al and 1 Ru; O to 1 Al; O to 1 Al and 1 Ru"}, "after": {"eV_against_the_top_on_the_structures_mesh": -0.26, "parting_Ru1–O6_Å": 3.32, "bonded": "Ru to 2 Al and 2 Ru; C to 1 Ru (×4); O to 1 Al and 1 Ru; O to 2 Al and 1 Ru"}}, "at_the_top": {"bonds_to_the_slab_Å": {"Ru1–Ru(s)": [2.32, 2.33], "Ru1–Al(s)": [2.6, 2.62], "C2–Ru(s)": [2.25], "C5–Ru(s)": [2.28], "C5–Al(s)": [2.53], "O6–Al(s)": [1.9], "C7–Ru(s)": [2.27], "C9–Ru(s)": [2.12], "O14–Al(s)": [1.9], "O14–Ru(s)": [2.31]}, "own_bonds_Å": {"C2–C5": 1.42, "Ru1–O6": 2.33, "C5–O6": 1.38, "C5–C7": 1.47, "C7–C9": 1.44, "C9–C10": 1.5, "C9–O14": 1.36}, "bader_charge_e": -2.04, "bader_charges_e": {"Ru1": -0.43, "C2": -0.13, "C5": 0.46, "O6": -1.28, "C7": -0.11, "C9": 0.5, "C10": 0.03, "O14": -1.24}, "work_function_eV": {"clean": 4.91, "with_it": 4.12}, "d_band_centre_of_the_bonded_atoms_when_clean_eV": -0.83, "largest_move_of_a_slab_atom_Å": 0.23, "wavenumbers_cm-1": "47 88 94 125 137 178 209 212 260 282 304 314 330 368 399 437 504 569 601 719 817 859 869 897 927 980 996 1142 1213 1240 1277 1348 1385 1404 1418 1445 2837 2938 3014 3032 3039 3118", "structure_Å": "Ru1 0.00 0.00 1.57; C2 -2.31 3.91 2.39; H3 -1.28 4.14 2.70; H4 -3.08 4.55 2.83; C5 -2.62 2.56 2.11; O6 -1.61 1.63 1.97; C7 -4.00 2.07 2.17; H8 -4.72 2.76 2.62; C9 -4.41 0.69 2.16; C10 -5.55 0.13 2.95; H11 -6.33 0.89 3.12; H12 -5.18 -0.22 3.93; H13 -6.00 -0.73 2.43; O14 -3.50 -0.20 1.67; Al(s) -1.74 1.30 0.10; Al(s) 1.79 -1.29 0.19; Ru(s) 0.96 1.30 -0.11; Ru(s) -0.90 -1.32 -0.11; Ru(s) -2.64 3.75 0.17; Ru(s) -4.42 1.22 0.10; Al(s) -3.48 -1.32 0.13"}}, "doubts": ["Some of these results are doubtful; see the notes after them."], "notes_on_the_results": {"doubts": ["On a rigid slab the saddle has no imaginary mode, so its lowest one is left out of the rates."]}, "run_times": ["a search for a fragment's poses with the learned potential PET-MAD (78 atoms): 498 s on 16 vCPUs (Intel Xeon).", "a search for a step's saddles with the learned potential PET-MAD (78 atoms): 999 s on 16 vCPUs (Intel Xeon).", "rev-vdW-DF2 search for a saddle and its ends in our DFT code, with the learned potential PET-MAD choosing the steps, 2 runs (78 atoms): 340 to 603 s each on 16 vCPUs (AMD EPYC).", "rev-vdW-DF2 relaxation of a slab in our DFT code (64 atoms): 22 s on 16 vCPUs (AMD EPYC).", "rev-vdW-DF2 single point on a slab in our DFT code, with a search for lower electronic states, 3 runs (64 to 78 atoms): 15 to 615 s each on 16 vCPUs (AMD EPYC, Intel Xeon).", "r²SCAN+rVV10 single point on a slab in our DFT code, with a search for lower electronic states, 2 runs (64 to 78 atoms): 94 to 202 s each on 16 vCPUs (AMD EPYC, Intel Xeon).", "optB88-vdW single point on a slab in our DFT code, with a search for lower electronic states, 2 runs (64 to 78 atoms): 29 to 56 s each on 16 vCPUs (AMD EPYC, Intel Xeon).", "RPBE single point on a slab in our DFT code, with a search for lower electronic states, 2 runs (64 to 78 atoms): 24 to 25 s each on 16 vCPUs (AMD EPYC).", "searches for saddles and their ends with a learned potential, and not DFT (78 atoms): 35 s on one shared H100.", "rev-vdW-DF2 force constants of an adsorbate by finite differences in our DFT code, 3 runs (78 atoms): 234 to 650 s each on 16 vCPUs (AMD EPYC, Intel Xeon)."]}